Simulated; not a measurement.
{"formula": "Y2MoO6", "space_group": "P4_2/mnm", "property": "electronic permittivity and Born charges", "method": {"name": "HSE06 perturbation theory, with the ions held, on the structure from r²SCAN", "program": "dft", "known_error": "In our tests of HSE06 on 19 crystals without moments, the electronic permittivity was typically 2% from the measured one, and at worst 35% too low."}, "notes": ["The indices and the reflectance, at normal incidence, hold well below the gap and above the vibrations, and the polarisability is by Clausius and Mossotti's relation. A single permittivity is a mean over directions, and the single index and the reflectance follow from the mean electronic permittivity. The principal indices are listed lowest first, and the birefringence is their spread.", "Tensors have x along a and y in the plane of a and b, and a Born tensor is that of the atom at its site's listed position, with a row for each direction of the field. An element's sites are numbered in the structure's order.", "The structure's stability wasn't tested in HSE06.", "The remaining notes are on the crystal's structure and ground state.", "The gap in r²SCAN is typically 20 to 30% too narrow, by our tests."], "caution": "The crystal's structure or ground state is in some doubt; see the notes after the results.", "values": {"electronic_permittivity": 4.52, "refractive_index": 2.13, "principal_refractive_indices": [2.101, 2.101, 2.173], "birefringence": 0.072, "reflectance_below_the_gap": 0.13, "electronic_polarisability_Å3_per_formula_unit": 15.6, "electronic_permittivity_tensor": [[4.41, 0, 0], [0, 4.41, 0], [0, 0, 4.72]], "born_charges_e": [{"site": "Y", "mean": 4.4, "tensor": [[4.25, 0.43, 0], [0.43, 4.25, 0], [0, 0, 4.7]]}, {"site": "Mo", "mean": 7.86, "tensor": [[7.54, 0.67, 0], [0.67, 7.54, 0], [0, 0, 8.5]]}, {"site": "O1", "mean": -2.81, "tensor": [[-3.2, -1.96, 0], [-1.96, -3.2, 0], [0, 0, -2.02]]}, {"site": "O2", "mean": -2.76, "tensor": [[-2.41, -1.15, -0.85], [-1.15, -2.41, -0.85], [-0.74, -0.74, -3.47]]}]}, "structure": {"cell": {"a": 4.953, "c": 9.892}, "sites": [["Y", "4e", 0, 0, 0.3319], ["Mo", "2a", 0, 0, 0], ["O", "4f", 0.2741, 0.2741, 0], ["O", "8j", 0.3159, 0.3159, 0.3553]], "relaxed_in": "r²SCAN", "starting_structure": "a calculated one from the Alexandria database"}, "ground_state": {"method": "r²SCAN", "program": "dft", "energy_above_hull_meV_per_atom": 127, "magnetic_order": "none"}, "notes_on_the_results": {"notes": ["The remaining notes are on the crystal's structure and ground state.", "The crystal lies 127 meV per atom above another structure of this formula, a measured one (COD 1533443) in space group C2/c."]}, "run_times": {"this_property": ["HSE06 single point (18 atoms, 16 k-points): 11 s on 16 vCPUs (Intel Xeon).", "HSE06 DFPT permittivity and Born charges with their ground state (18 atoms, 16 k-points, further k-points of its own for the field's response): 76 s on 16 vCPUs (Intel Xeon).", "Together these used 23 vCPU-minutes."]}}